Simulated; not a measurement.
{"formula": "TlPbInCl6", "space_group": "P312", "property": "band gap", "method": {"name": "HSE06, without phonons or spin–orbit coupling, but for the values that name the coupling", "program": "dft", "known_error": "In our tests on ten halides of Tl or Pb, HSE06 without spin–orbit coupling missed the measured gap by 0.3 eV on average, either way."}, "notes": ["HSE06's band edges were sought on its k-mesh, at points where the ground state's bands lie at or near their edges, and where its own levels pointed to a narrower gap. So a place that symmetry doesn't fix is usually taken from those bands, and is only rough.", "The change that spin–orbit coupling makes to the gap is from HSE06 made self-consistent with it.", "In our tests on five halides of Tl or Pb, HSE06's gap with the coupling was 0.4 to 1.0 eV narrower than the measured one.", "Coordinates of k are in the reciprocal axes of the conventional cell."], "values": {"band_gap_eV": 4.0, "gap_type": "indirect", "valence_top_at": "Γ", "conduction_bottom_at": "near k = (0.67, −0.33, 0.29)", "least_direct_gap_eV": 4.12, "least_direct_gap_at": "near k = (0.67, −0.33, 0.24)", "band_gap_with_spin_orbit_eV": 3.83, "least_direct_gap_with_spin_orbit_eV": 3.96}, "structure": {"cell": {"a": 7.129, "c": 6.45}, "sites": [["Tl", "1a", 0, 0, 0], ["Pb", "1d", "1/3", "2/3", 0.5], ["In", "1f", "2/3", "1/3", 0.5], ["Cl", "6l", 0.387, 0.0376, 0.7303]], "relaxed_in": "r²SCAN+rVV10", "starting_structure": "a calculated one from the Alexandria database"}, "ground_state": {"method": "r²SCAN+rVV10", "program": "dft", "energy_above_hull_meV_per_atom": 51, "band_gap_eV": 3.38, "band_gap_with_spin_orbit_eV": 3.22, "magnetic_order": "none"}, "run_times": {"this_property": ["HSE06 single point with band energies, 2 runs (9 atoms, 3×3×3 k-mesh): 17 s (bands at 7 k-points) and 18 s (bands at 2 k-points) on 16 vCPUs (AMD EPYC).", "HSE06+SOC single point with band energies (9 atoms, 3×3×3 k-mesh, bands at 2 k-points): 2.4 min on 16 vCPUs (AMD EPYC).", "Together these used 47 vCPU-minutes."]}}